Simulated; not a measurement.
{"material": "amorphous SiO₂/largely crystalline HfO₂ with an oxide layer of 75% Tl and 25% Al", "family": "dipole layers between amorphous silica and largely crystalline hafnia", "design": {"dopant": "Al", "codopant": "Tl", "share": 75}, "added_cations_1e14_per_cm2": {"Al": 1.81, "Tl": 5.44}, "method": "Learned potentials made this structure. NEP89 quenched the two films, and PET-MAD relaxed them, and then, with every mass set to 25 u, melted the middle of the stack at 5000 K, held it at 3200 K for 4.5 ps, cooled it to 1400 K in 9 ps and then to 100 K, and relaxed it. r²SCAN at 500 eV (PAW, Γ point, dipole correction) then relaxed it for up to 12 steps, towards 0.12 eV/Å. Atoms tagged 0 stayed where the potentials put them, and those tagged 2 moved as one body. The undoped stacks' and crystalline oxides' values were calculated beforehand in the DFT code, with the same PAW files. A threshold shift is the vacuum step of a blank, which is the same stack with a layer of HfO₂, less this stack's.", "check_against_measurements": "This method missed its check: for six elements, differences between mean shifts were 0.32 V off, where 0.25 was allowed and predicting no change gives 0.44. That supports a large change's direction, and not its size. The other quantities are unchecked. Measured with Al alone, in other stacks: +40 mV for each 10¹⁴/cm² (Suarez-Segovia et al., IEEE Electron Device Letters), and +0.12 V for 0.56 nm of its oxide (Zheng et al., IEEE Transactions on Electron Devices, 2022). No measured shift was compared for Tl.", "limits": "There is no silicon channel, gate metal or fixed charge, and the layer was put at the interface by hand. The potentials have no explicit long-range electrostatics. PET-MAD's energies favour large dipoles more than r²SCAN's do, so it probably exaggerates differences between layers. The slab's free faces can set its gap. The melt's height is fixed by an assumed volume for each oxide, which the added thickness mostly repeats.", "note": "This is one small glass. Its step scatters from glass to glass by 0.6 to 1.2 V, depending on the layer, so only the mean of many is a prediction. A state's shares are as the DFT code divides it among the atoms, and another division would give other shares.", "zero_of_the_shifts": "The blank only adds HfO₂ to HfO₂, which should shift nothing, yet its vacuum step lies 0.26 ± 0.05 V from that of the stack with no layer, for an unknown cause. So the zero of these shifts is unsure by about that much, and those from the blank were mostly more negative than the measured ones.", "threshold_shift_of_all_cells_V": {"mean": -1.077, "standard_error": 0.091, "cells": 123, "mean_from_the_stack_with_no_layer": -0.815}, "r2SCAN": {"vacuum_step_hafnia_less_silica_eV": -0.995, "slab_gap_eV": 3.571, "highest_filled_state_shares": {"O": 0.67, "Si": 0.02, "Hf": 0.02, "Tl": 0.28, "Al": 0.0}, "lowest_empty_state_shares": {"O": 0.36, "Si": 0.01, "Hf": 0.18, "Tl": 0.44, "Al": 0.0}, "threshold_shift_V": -0.428, "largest_force_left_eV_per_angstrom": 0.082, "dopants": {"Al": {"effective_coordination_number": 4.0, "oxygen_bond_angstrom": 1.761, "share_of_its_oxygens_on_Si": 0.38, "share_of_its_oxygens_on_Hf": 0.62}, "Tl": {"effective_coordination_number": 3.76, "oxygen_bond_angstrom": 2.721, "share_of_its_oxygens_on_Si": 0.67, "share_of_its_oxygens_on_Hf": 0.43}}, "Si_O_Si_bridges": 43, "oxygens_on_one_Si": 10, "O_O_bonds": 0}, "structure_from_the_learned_potentials": {"cell_angstrom": [10.5, 10.5, 29.0], "elements": "O O Si O O O O O O Si Si O Si Si Si O O O Si O O O Si O O O Si Si O O Si O O O Si O Si O O Si O O O O O Si O Si O Si Si O O Si Si Si O O O O O Si O O O O Si Si O O O O Hf Hf O Hf O O Hf O Hf O O Hf Hf O Hf O Hf O O O O O O Hf O O O O O Hf O Hf O O Hf Hf O O Hf O O O O O O O O O Hf O O O O Hf O O Hf Hf Hf O O Hf O Hf Hf O O O O O Hf O O O Tl Tl Tl Tl O Tl Al O O Al Tl O", "tags": "10000100011111010100010000011110100100011101110110011100100100010010101011121212111122212122221111112211112121212221212212112212111122222222112211111111111111", "positions_angstrom": [[5.208, 4.156, 10.156], [2.27, 1.735, 8.389], [4.449, 5.534, 6.192], [8.019, 7.15, 5.199], [8.524, 3.012, 6.424], [10.113, 5.507, 10.326], [5.318, 6.712, 5.451], [0.569, 9.319, 8.639], [6.514, 10.289, 7.689], [3.066, 0.823, 9.504], [0.973, 8.329, 11.761], [5.898, 8.622, 9.852], [1.914, 3.988, 11.535], [3.123, 10.395, 12.224], [6.81, 8.898, 8.507], [4.226, 8.668, 14.76], [5.598, 1.404, 5.826], [8.332, 9.056, 9.12], [6.651, 0.181, 6.091], [6.735, 7.722, 7.397], [9.37, 0.597, 7.843], [3.01, 0.763, 13.55], [8.494, 4.187, 7.536], [1.124, 5.967, 8.315], [9.398, 8.479, 6.89], [2.342, 7.92, 7.168], [1.857, 1.486, 6.801], [9.818, 3.884, 10.188], [3.278, 3.16, 11.675], [10.171, 9.238, 11.883], [9.744, 6.905, 15.077], [7.057, 4.287, 8.236], [3.252, 6.373, 13.837], [2.818, 5.676, 6.098], [5.484, 4.293, 8.581], [1.567, 4.494, 13.066], [4.62, 2.615, 6.324], [8.17, 0.663, 5.654], [8.886, 5.684, 7.12], [5.769, 8.831, 11.515], [4.661, 9.989, 11.785], [5.195, 7.546, 12.416], [1.88, 10.378, 6.57], [0.873, 6.944, 12.597], [0.685, 3.192, 10.825], [1.053, 6.153, 9.901], [4.791, 5.529, 7.787], [1.687, 6.034, 13.618], [4.456, 1.564, 9.959], [1.972, 9.331, 7.803], [1.638, 6.504, 6.848], [8.546, 3.45, 11.031], [2.3, 8.996, 12.406], [4.606, 7.301, 13.937], [9.27, 1.555, 6.52], [6.573, 7.714, 5.777], [1.254, 7.694, 10.289], [0.367, 1.914, 6.242], [4.869, 4.063, 5.592], [5.798, 2.514, 12.129], [4.868, 2.918, 7.926], [9.285, 6.987, 6.238], [3.149, 9.836, 8.795], [5.696, 6.623, 14.96], [9.59, 3.572, 8.564], [6.321, 9.27, 5.304], [4.72, 2.806, 11.002], [9.541, 9.507, 8.146], [2.354, 0.576, 10.931], [3.066, 2.214, 6.004], [2.231, 5.281, 10.607], [0.346, 6.641, 5.846], [6.521, 2.676, 17.584], [8.514, 4.206, 19.495], [10.008, 0.939, 16.393], [3.096, 0.719, 22.264], [10.111, 3.04, 19.93], [8.346, 9.811, 21.785], [4.964, 9.559, 19.767], [6.594, 7.406, 23.798], [10.149, 1.466, 18.412], [8.625, 10.376, 14.151], [10.172, 0.328, 20.149], [8.351, 10.275, 16.143], [10.095, 5.967, 22.275], [3.092, 4.593, 23.749], [8.349, 3.302, 23.371], [7.017, 8.459, 16.51], [4.847, 8.554, 23.369], [6.517, 8.357, 19.494], [1.347, 7.083, 21.983], [4.844, 1.837, 21.978], [4.846, 7.085, 21.98], [3.094, 9.843, 23.732], [9.835, 8.337, 19.569], [8.12, 9.502, 19.776], [6.543, 0.377, 20.158], [4.335, 7.167, 17.672], [8.723, 5.64, 15.342], [8.536, 0.048, 18.196], [10.094, 7.405, 23.798], [3.096, 5.966, 22.275], [3.211, 8.478, 19.969], [1.227, 4.326, 19.617], [6.449, 4.288, 16.487], [1.4, 0.025, 18.162], [6.595, 5.969, 22.272], [3.094, 1.266, 18.315], [10.1, 2.152, 23.792], [4.426, 10.07, 17.807], [8.346, 8.557, 23.37], [6.703, 3.533, 19.407], [8.351, 4.561, 21.792], [1.35, 1.837, 21.973], [1.341, 9.808, 21.785], [8.21, 5.868, 18.18], [6.598, 9.849, 23.741], [2.821, 5.641, 19.938], [4.851, 9.81, 21.786], [10.1, 4.595, 23.749], [1.204, 9.28, 19.699], [3.096, 2.149, 23.798], [8.694, 2.89, 17.879], [10.12, 5.68, 20.127], [4.841, 4.559, 21.792], [4.845, 3.302, 23.373], [4.563, 2.332, 17.643], [6.596, 4.596, 23.743], [5.047, 8.602, 16.572], [7.124, 6.082, 16.386], [10.133, 6.791, 18.245], [6.975, 1.156, 16.21], [8.344, 7.086, 21.981], [10.098, 0.718, 22.265], [6.596, 2.155, 23.794], [1.346, 8.552, 23.369], [6.596, 0.72, 22.266], [3.098, 7.403, 23.801], [10.095, 9.847, 23.74], [8.347, 1.836, 21.978], [1.486, 7.652, 18.396], [3.337, 0.634, 20.124], [1.348, 3.301, 23.371], [1.346, 4.557, 21.79], [0.632, 5.099, 17.87], [7.246, 9.152, 12.036], [8.0, 2.271, 13.864], [4.339, 2.59, 14.329], [7.26, 5.226, 12.107], [0.195, 3.58, 15.814], [9.742, 7.782, 16.461], [7.53, 1.278, 10.43], [3.076, 7.041, 18.904], [9.106, 7.704, 13.871], [0.762, 6.232, 14.955], [8.756, 9.13, 12.922], [1.446, 10.003, 15.108], [1.632, 2.624, 18.462]]}, "structure_after_r2SCAN": {"cell_angstrom": [10.5, 10.5, 29.0], "elements": "O O Si O O O O O O Si Si O Si Si Si O O O Si O O O Si O O O Si Si O O Si O O O Si O Si O O Si O O O O O Si O Si O Si Si O O Si Si Si O O O O O Si O O O O Si Si O O O O Hf Hf O Hf O O Hf O Hf O O Hf Hf O Hf O Hf O O O O O O Hf O O O O O Hf O Hf O O Hf Hf O O Hf O O O O O O O O O Hf O O O O Hf O O Hf Hf Hf O O Hf O Hf Hf O O O O O Hf O O O Tl Tl Tl Tl O Tl Al O O Al Tl O", "tags": "10000100011111010100010000011110100100011101110110011100100100010010101011121212111122212122221111112211112121212221212212112212111122222222112211111111111111", "positions_angstrom": [[5.199, 4.133, 10.154], [2.27, 1.735, 8.389], [4.449, 5.534, 6.192], [8.019, 7.15, 5.199], [8.524, 3.012, 6.424], [10.09, 5.459, 10.33], [5.318, 6.712, 5.451], [0.569, 9.319, 8.639], [6.514, 10.289, 7.689], [3.047, 0.812, 9.51], [0.858, 8.241, 11.773], [5.858, 8.575, 9.812], [1.872, 3.912, 11.468], [3.035, 10.324, 12.213], [6.81, 8.898, 8.507], [4.035, 8.45, 14.669], [5.598, 1.404, 5.826], [8.33, 9.05, 9.119], [6.651, 0.181, 6.091], [6.735, 7.722, 7.397], [9.37, 0.597, 7.843], [2.942, 0.67, 13.552], [8.494, 4.187, 7.536], [1.124, 5.967, 8.315], [9.398, 8.479, 6.89], [2.342, 7.92, 7.168], [1.857, 1.486, 6.801], [9.8, 3.841, 10.178], [3.255, 3.129, 11.647], [10.016, 9.085, 11.905], [9.53, 6.583, 15.015], [7.057, 4.287, 8.236], [3.099, 6.143, 13.79], [2.818, 5.676, 6.098], [5.484, 4.293, 8.581], [1.403, 4.331, 12.982], [4.62, 2.615, 6.324], [8.17, 0.663, 5.654], [8.886, 5.684, 7.12], [5.633, 8.685, 11.476], [4.549, 9.867, 11.746], [5.002, 7.379, 12.32], [1.88, 10.378, 6.57], [0.792, 6.853, 12.601], [0.692, 3.117, 10.698], [1.019, 6.114, 9.899], [4.791, 5.529, 7.787], [1.526, 5.844, 13.581], [4.445, 1.534, 9.958], [1.972, 9.331, 7.803], [1.638, 6.504, 6.848], [8.555, 3.381, 11.037], [2.161, 8.959, 12.39], [4.435, 7.096, 13.842], [9.27, 1.555, 6.52], [6.573, 7.714, 5.777], [1.17, 7.655, 10.296], [0.367, 1.914, 6.242], [4.869, 4.063, 5.592], [5.756, 2.485, 12.137], [4.868, 2.918, 7.926], [9.285, 6.987, 6.238], [3.149, 9.836, 8.795], [5.508, 6.42, 14.894], [9.59, 3.572, 8.564], [6.321, 9.27, 5.304], [4.703, 2.78, 10.99], [9.541, 9.507, 8.146], [2.309, 0.564, 10.924], [3.066, 2.214, 6.004], [2.201, 5.251, 10.61], [0.346, 6.641, 5.846], [6.294, 2.384, 17.54], [8.349, 3.804, 19.42], [9.818, 0.599, 16.363], [2.923, 0.238, 22.193], [9.936, 2.604, 19.868], [8.173, 9.33, 21.714], [4.8, 9.09, 19.698], [6.422, 6.924, 23.728], [9.98, 1.056, 18.38], [8.466, 10.099, 14.163], [10.014, -0.125, 20.089], [8.138, 9.944, 16.129], [9.922, 5.485, 22.204], [2.919, 4.111, 23.678], [8.176, 2.821, 23.301], [6.826, 8.148, 16.487], [4.674, 8.072, 23.298], [6.358, 7.892, 19.452], [1.174, 6.602, 21.912], [4.671, 1.356, 21.908], [4.673, 6.604, 21.91], [2.921, 9.362, 23.661], [9.678, 7.894, 19.507], [7.954, 9.048, 19.712], [6.37, -0.09, 20.084], [4.192, 6.776, 17.587], [8.5, 5.314, 15.234], [8.378, -0.366, 18.157], [9.921, 6.924, 23.727], [2.923, 5.485, 22.204], [3.05, 8.008, 19.898], [1.061, 3.875, 19.54], [6.225, 3.988, 16.415], [1.227, -0.412, 18.091], [6.422, 5.488, 22.201], [2.932, 0.815, 18.246], [9.927, 1.671, 23.721], [4.248, 9.652, 17.744], [8.173, 8.075, 23.299], [6.499, 3.233, 19.341], [8.178, 4.08, 21.721], [1.177, 1.355, 21.902], [1.168, 9.327, 21.714], [8.047, 5.488, 18.096], [6.425, 9.367, 23.67], [2.65, 5.181, 19.832], [4.678, 9.328, 21.715], [9.928, 4.114, 23.679], [1.047, 8.839, 19.624], [2.923, 1.668, 23.728], [8.481, 2.497, 17.836], [9.957, 5.237, 20.045], [4.668, 4.077, 21.722], [4.672, 2.821, 23.303], [4.358, 1.953, 17.569], [6.423, 4.114, 23.672], [4.854, 8.227, 16.468], [6.944, 5.771, 16.354], [9.975, 6.373, 18.178], [6.775, 0.837, 16.2], [8.171, 6.604, 21.91], [9.925, 0.236, 22.194], [6.423, 1.674, 23.724], [1.173, 8.071, 23.299], [6.423, 0.238, 22.196], [2.925, 6.922, 23.73], [9.922, 9.365, 23.669], [8.174, 1.355, 21.908], [1.333, 7.214, 18.308], [3.156, 0.184, 20.051], [1.176, 2.82, 23.3], [1.173, 4.076, 21.719], [0.433, 4.65, 17.796], [7.09, 8.945, 12.065], [7.771, 2.034, 14.056], [4.082, 2.607, 14.327], [7.159, 4.996, 12.203], [0.106, 3.218, 15.761], [9.516, 7.407, 16.426], [7.538, 1.189, 10.598], [2.924, 6.588, 18.813], [8.935, 7.418, 13.813], [0.56, 5.94, 14.897], [8.6, 8.884, 12.922], [1.226, 9.776, 15.017], [1.462, 2.188, 18.386]]}, "run_times": ["melt and quench of 2 cells with the learned potential PET-MAD, 64 runs (158 atoms): 2,006 to 5,754 s each on 4 vCPUs (AMD EPYC, Intel Xeon).", "r²SCAN relaxation, 123 runs (158 atoms): 98 to 1,261 s each on 16 vCPUs (AMD EPYC, Intel Xeon).", "HSE06 single point, 4 runs (158 atoms): 378 to 661 s each on 16 vCPUs (AMD EPYC, Intel Xeon)."]}